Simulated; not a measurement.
{"pair": "Be–Cs", "atomic_numbers": [4, 55], "series": ["Short-range repulsion between Be and another atom", "Short-range repulsion between Cs and another atom"], "about": "The energy of two neutral atoms as they're pushed together, over that of the separate atoms in the same method. It sets how an ion scatters and slows in plasma etching, sputtering and implantation. Each value is that of the lowest electronic state found with the nuclei at rest. A real collision can be too fast to stay in that state, and can eject electrons, and in a solid the neighbours change the last few eV.", "method": "All-electron calculations in PySCF, spin-unrestricted, with scalar relativity (spin-free X2C), Gaussian nuclei, density fitting and no spin–orbit coupling. The basis is Dyall's uncontracted all-electron triple-zeta one, to which we added even-tempered diffuse functions, and d and f functions in its gaps. It has no counterpoise correction. Of the functionals, r²SCAN is the main one, and only ωB97M-V has a term for dispersion.", "search": "At each distance r²SCAN searched the spins and the numbers of filled σ, π, δ and φ orbitals, in the like double-zeta basis, with real orbitals and the symmetry C2v. It moved one electron at a time, tried the neighbouring distances' configurations and orbitals, and tried opposite spins on the two atoms. The other methods ranked up to twelve of its configurations within 2 eV of its lowest, in that basis. Its own lowest few and each of theirs were then run in the triple-zeta basis, where each method gives its lowest. They all start from r²SCAN's orbitals, so they can miss a state that it puts higher or lacks, as where Hartree–Fock would part the two spins further, or slide into another of the same symmetry. No solution's stability was tested, so one may be a saddle point, and too high. For each free atom, up to eight within 2 eV were run in every method. A d-block atom was also run from every high-spin filling of its s and d orbitals, and of their hybrids. Under about 100 eV, Hartree–Fock then made a like search of its own for the pair, and gives the lower of its two results. MP2 and CCSD(T) weren't run on that search's states.", "correlated_methods": "CCSD(T) is unrestricted MP2 in the triple-zeta basis, plus the difference between CCSD(T) and MP2 in the double-zeta one, without its highest empty orbitals. For the pair it's the lowest over the configurations that are lowest in r²SCAN, ωB97M-V or MP2. A run with an amplitude over 0.6 has broken down, and isn't counted, for the pair or for an atom. CCSD(T) also needs the same Hartree–Fock determinant in both bases. So under 100 eV it isn't given where a jump in the difference between their MP2 correlation energies suggests otherwise, as at about 0.2% of points. MP2 and CCSD(T) correlate the outer 31 of the 59 electrons, and are given only at distances where a gap still lies between those and the rest. In MP2 tests of four heavy pairs that freeze shallow shells, that raised the repulsion by up to 4% at 20 to 110 eV, and by up to 16% at a few eV.", "formulas": "ZBL, Kr–C and Molière aren't calculations of this pair. They're the general screened Coulomb formulas that simulators of sputtering and implantation use, with the last two on Firsov's screening length, as in SDTrimSP's manual (Mutzke et al., report IPP 2019-02).", "numerical_checks": "A sample of 89 pairs was searched again, about twice as widely. Atoms with open d shells are the hardest to search, and there is one such atom in 39 of those pairs, and two in 14. Of the sample's 1845 distances, the second search was over 0.05 eV lower at 5 (at worst by 0.08 eV, for Mg–La at 2.2 Å, or 4% of its energy of 2.11 eV), and the first at 4 (at worst by 0.12 eV, for Br–Zr at 2 Å, or 7.1% of its energy of -1.67 eV). At 24 test geometries of 12 pairs, a much finer grid, exact integrals on the same density, and dropping fewer nearly dependent functions each moved r²SCAN's repulsion by at most 0.004 eV, and at most 0.7%.", "lab_check": "This sort of pair hasn't been checked against measurements, which we have only for pairs of noble gases. Pairs of noble gases missed our check against 26 curves of 14 pairs, which were fitted to the scattering of fast beams between 1954 and 1974, and mostly come from one review (Leonas, Sov. Phys. Usp. 15, 266 (1973)). At the middles of those curves, from 0.4 to 78 eV, r²SCAN's closest approach is off by a mean 5.4% (the mark was 5%, the signed mean is +3.7% and the worst 13%), CCSD(T)'s by 5.4% and the ZBL formula's by 9.7%. In its changes between pairs, of a mean 0.61 Å, r²SCAN is off by 21% (the mark was a third), with the right sign in 219 of the 222 over 0.1 Å.", "free_atoms_in_r²SCAN": {"Be": {"spin": 0, "highest_filled_level_eV": -5.75}, "Cs": {"spin": 1, "highest_filled_level_eV": -2.32}}, "energies_eV": [{"distance_Å": 0.125, "r²SCAN": 9999.4, "LDA": 9991.7, "PBE0": 9998.2, "ωB97M-V": 10000.2, "Hartree–Fock": 10009.8, "MP2": 10002.3, "CCSD(T)": 10003.0, "ZBL": 10281.4, "Kr–C": 9973.1, "Molière": 9553.1}, {"distance_Å": 0.15, "r²SCAN": 7306.3, "LDA": 7298.5, "PBE0": 7305.3, "ωB97M-V": 7307.3, "Hartree–Fock": 7316.8, "MP2": 7309.8, "CCSD(T)": 7310.6, "ZBL": 7448.8, "Kr–C": 7201.2, "Molière": 6911.2}, {"distance_Å": 0.2, "r²SCAN": 4292.3, "LDA": 4284.9, "PBE0": 4291.7, "ωB97M-V": 4293.5, "Hartree–Fock": 4302.5, "MP2": 4296.2, "CCSD(T)": 4297.0, "ZBL": 4296.8, "Kr–C": 4152.8, "Molière": 4019.1}, {"distance_Å": 0.25, "r²SCAN": 2694.0, "LDA": 2687.4, "PBE0": 2693.7, "ωB97M-V": 2695.0, "Hartree–Fock": 2702.7, "MP2": 2696.9, "CCSD(T)": 2697.6, "ZBL": 2691.0, "Kr–C": 2612.5, "Molière": 2573.1}, {"distance_Å": 0.3, "r²SCAN": 1783.2, "LDA": 1777.9, "PBE0": 1783.1, "ωB97M-V": 1784.2, "Hartree–Fock": 1791.3, "MP2": 1785.6, "CCSD(T)": 1786.2, "ZBL": 1780.9, "Kr–C": 1738.6, "Molière": 1758.1}, {"distance_Å": 0.35, "r²SCAN": 1243.0, "LDA": 1237.8, "PBE0": 1243.0, "ωB97M-V": 1244.1, "Hartree–Fock": 1251.0, "MP2": 1245.3, "CCSD(T)": 1245.8, "ZBL": 1227.5, "Kr–C": 1203.8, "Molière": 1257.6}, {"distance_Å": 0.4, "r²SCAN": 905.1, "LDA": 900.2, "PBE0": 905.3, "ωB97M-V": 906.4, "Hartree–Fock": 913.6, "MP2": 907.7, "CCSD(T)": 908.3, "ZBL": 873.4, "Kr–C": 858.8, "Molière": 929.8}, {"distance_Å": 0.45, "r²SCAN": 679.3, "LDA": 674.5, "PBE0": 679.7, "ωB97M-V": 680.8, "Hartree–Fock": 686.9, "MP2": 682.0, "CCSD(T)": 682.3, "ZBL": 637.6, "Kr–C": 627.4, "Molière": 704.4}, {"distance_Å": 0.5, "r²SCAN": 518.2, "LDA": 513.8, "PBE0": 518.5, "ωB97M-V": 519.4, "Hartree–Fock": 525.4, "MP2": 520.7, "CCSD(T)": 521.0, "ZBL": 475.4, "Kr–C": 467.4, "Molière": 543.4}, {"distance_Å": 0.6, "r²SCAN": 309.7, "LDA": 306.1, "PBE0": 310.1, "ωB97M-V": 311.0, "Hartree–Fock": 316.3, "MP2": 311.8, "CCSD(T)": 312.4, "ZBL": 278.0, "Kr–C": 272.0, "Molière": 336.2}, {"distance_Å": 0.7, "r²SCAN": 192.8, "LDA": 190.1, "PBE0": 193.2, "ωB97M-V": 194.1, "Hartree–Fock": 198.1, "MP2": 194.6, "CCSD(T)": 195.0, "ZBL": 171.2, "Kr–C": 166.4, "Molière": 215.5}, {"distance_Å": 0.8, "r²SCAN": 126.3, "LDA": 124.3, "PBE0": 126.7, "ωB97M-V": 127.5, "Hartree–Fock": 130.6, "MP2": 127.8, "CCSD(T)": 128.1, "ZBL": 109.5, "Kr–C": 105.8, "Molière": 141.4}, {"distance_Å": 0.9, "r²SCAN": 86.45, "LDA": 84.86, "PBE0": 86.8, "ωB97M-V": 87.53, "Hartree–Fock": 89.89, "MP2": 87.67, "CCSD(T)": 88.01, "ZBL": 72.18, "Kr–C": 69.26, "Molière": 94.37}, {"distance_Å": 1.0, "r²SCAN": 60.58, "LDA": 59.32, "PBE0": 60.89, "ωB97M-V": 61.59, "Hartree–Fock": 63.44, "MP2": 61.64, "CCSD(T)": 61.98, "ZBL": 48.7, "Kr–C": 46.42, "Molière": 63.81}, {"distance_Å": 1.1, "r²SCAN": 42.68, "LDA": 41.64, "PBE0": 42.93, "ωB97M-V": 43.61, "Hartree–Fock": 45.09, "MP2": 43.59, "CCSD(T)": 43.95, "ZBL": 33.52, "Kr–C": 31.68, "Molière": 43.59}, {"distance_Å": 1.2, "r²SCAN": 29.97, "LDA": 29.12, "PBE0": 30.19, "ωB97M-V": 30.84, "Hartree–Fock": 32.02, "MP2": 30.77, "CCSD(T)": 31.14, "ZBL": 23.46, "Kr–C": 21.94, "Molière": 30.03}, {"distance_Å": 1.3, "r²SCAN": 20.98, "LDA": 20.32, "PBE0": 21.2, "ωB97M-V": 21.83, "Hartree–Fock": 22.74, "MP2": 21.74, "CCSD(T)": 22.09, "ZBL": 16.67, "Kr–C": 15.36, "Molière": 20.84}, {"distance_Å": 1.4, "r²SCAN": 14.71, "LDA": 14.23, "PBE0": 14.95, "ωB97M-V": 15.57, "Hartree–Fock": 16.23, "MP2": 15.45, "CCSD(T)": 15.8, "ZBL": 12.01, "Kr–C": 10.86, "Molière": 14.54}, {"distance_Å": 1.5, "r²SCAN": 10.4, "LDA": 10.07, "PBE0": 10.65, "ωB97M-V": 11.27, "Hartree–Fock": 11.72, "MP2": 11.14, "CCSD(T)": 11.47, "ZBL": 8.763, "Kr–C": 7.734, "Molière": 10.2}, {"distance_Å": 1.6, "r²SCAN": 7.46, "LDA": 7.256, "PBE0": 7.732, "ωB97M-V": 8.357, "Hartree–Fock": 8.621, "MP2": 8.202, "CCSD(T)": 8.527, "ZBL": 6.467, "Kr–C": 5.541, "Molière": 7.188}, {"distance_Å": 1.8, "r²SCAN": 4.113, "LDA": 4.111, "PBE0": 4.425, "ωB97M-V": 5.081, "Hartree–Fock": 5.044, "MP2": 4.872, "CCSD(T)": 5.185, "ZBL": 3.636, "Kr–C": 2.887, "Molière": 3.61}, {"distance_Å": 2.0, "r²SCAN": 2.566, "LDA": 2.576, "PBE0": 2.905, "ωB97M-V": 3.342, "Hartree–Fock": 3.318, "MP2": 3.339, "CCSD(T)": 3.357, "ZBL": 2.122, "Kr–C": 1.526, "Molière": 1.835}, {"distance_Å": 2.2, "r²SCAN": 1.649, "LDA": 1.442, "PBE0": 1.756, "ωB97M-V": 2.102, "Hartree–Fock": 2.41, "MP2": 2.203, "CCSD(T)": 2.149, "ZBL": 1.278, "Kr–C": 0.816, "Molière": 0.942}, {"distance_Å": 2.4, "r²SCAN": 0.863, "LDA": 0.727, "PBE0": 0.963, "ωB97M-V": 1.28, "Hartree–Fock": 1.836, "MP2": 1.407, "CCSD(T)": 1.349, "ZBL": 0.791, "Kr–C": 0.441, "Molière": 0.488}, {"distance_Å": 2.6, "r²SCAN": 0.372, "LDA": 0.3, "PBE0": 0.47, "ωB97M-V": 0.758, "Hartree–Fock": 1.204, "MP2": 0.898, "CCSD(T)": 0.84, "ZBL": 0.499, "Kr–C": 0.239, "Molière": 0.255}, {"distance_Å": 2.8, "r²SCAN": 0.093, "LDA": 0.075, "PBE0": 0.195, "ωB97M-V": 0.459, "Hartree–Fock": 0.808, "MP2": 0.611, "CCSD(T)": 0.548, "ZBL": 0.321, "Kr–C": 0.131, "Molière": 0.134}, {"distance_Å": 3.0, "r²SCAN": -0.038, "LDA": -0.16, "PBE0": 0.05, "ωB97M-V": 0.287, "Hartree–Fock": 0.586, "MP2": 0.43, "CCSD(T)": 0.34, "ZBL": 0.209, "Kr–C": 0.072, "Molière": 0.07}, {"distance_Å": 3.25, "r²SCAN": -0.235, "LDA": -0.347, "PBE0": -0.175, "ωB97M-V": 0.058, "Hartree–Fock": 0.327, "MP2": 0.196, "CCSD(T)": 0.105, "ZBL": 0.124, "Kr–C": 0.034, "Molière": 0.032}], "closest_approach": {"about": "The turning point of a head-on collision with that energy in the centre-of-mass frame, by interpolating each method's energies.", "values": [{"energy_eV": 1, "distance_Å": {"r²SCAN": 2.358, "LDA": 2.312, "PBE0": 2.388, "ωB97M-V": 2.494, "Hartree–Fock": 2.69, "MP2": 2.55, "CCSD(T)": 2.525, "ZBL": 2.301, "Kr–C": 2.135, "Molière": 2.182}, "formulas'_errors_in_%_of_r²SCAN's_distance": {"ZBL": -2.4, "Kr–C": -9.5, "Molière": -7.5}, "of_the_methods_but_Hartree–Fock": {"spread_in_%_of_r²SCAN's_distance": 10.1, "against_ZBL": "all stop the atoms farther apart"}}, {"energy_eV": 3, "distance_Å": {"r²SCAN": 1.931, "LDA": 1.936, "PBE0": 1.986, "ωB97M-V": 2.048, "Hartree–Fock": 2.058, "MP2": 2.053, "CCSD(T)": 2.051, "ZBL": 1.87, "Kr–C": 1.788, "Molière": 1.854}, "formulas'_errors_in_%_of_r²SCAN's_distance": {"ZBL": -3.2, "Kr–C": -7.4, "Molière": -4.0}, "of_the_methods_but_Hartree–Fock": {"spread_in_%_of_r²SCAN's_distance": 6.3, "against_ZBL": "all stop the atoms farther apart"}}, {"energy_eV": 10, "distance_Å": {"r²SCAN": 1.512, "LDA": 1.502, "PBE0": 1.519, "ωB97M-V": 1.539, "Hartree–Fock": 1.551, "MP2": 1.534, "CCSD(T)": 1.545, "ZBL": 1.458, "Kr–C": 1.424, "Molière": 1.506}, "formulas'_errors_in_%_of_r²SCAN's_distance": {"ZBL": -3.6, "Kr–C": -5.8, "Molière": -0.4}, "of_the_methods_but_Hartree–Fock": {"spread_in_%_of_r²SCAN's_distance": 2.8, "against_ZBL": "all stop the atoms farther apart"}}, {"energy_eV": 30, "distance_Å": {"r²SCAN": 1.2, "LDA": 1.192, "PBE0": 1.202, "ωB97M-V": 1.208, "Hartree–Fock": 1.219, "MP2": 1.207, "CCSD(T)": 1.211, "ZBL": 1.131, "Kr–C": 1.115, "Molière": 1.2}, "formulas'_errors_in_%_of_r²SCAN's_distance": {"ZBL": -5.8, "Kr–C": -7.1, "Molière": 0.0}, "of_the_methods_but_Hartree–Fock": {"spread_in_%_of_r²SCAN's_distance": 1.6, "against_ZBL": "all stop the atoms farther apart"}}, {"energy_eV": 100, "distance_Å": {"r²SCAN": 0.861, "LDA": 0.856, "PBE0": 0.862, "ωB97M-V": 0.864, "Hartree–Fock": 0.871, "MP2": 0.864, "CCSD(T)": 0.865, "ZBL": 0.821, "Kr–C": 0.813, "Molière": 0.885}, "formulas'_errors_in_%_of_r²SCAN's_distance": {"ZBL": -4.6, "Kr–C": -5.5, "Molière": 2.9}, "of_the_methods_but_Hartree–Fock": {"spread_in_%_of_r²SCAN's_distance": 1.1, "against_ZBL": "all stop the atoms farther apart"}}, {"energy_eV": 300, "distance_Å": {"r²SCAN": 0.606, "LDA": 0.604, "PBE0": 0.607, "ωB97M-V": 0.607, "Hartree–Fock": 0.611, "MP2": 0.608, "CCSD(T)": 0.608, "ZBL": 0.585, "Kr–C": 0.581, "Molière": 0.625}, "formulas'_errors_in_%_of_r²SCAN's_distance": {"ZBL": -3.5, "Kr–C": -4.2, "Molière": 3.1}, "of_the_methods_but_Hartree–Fock": {"spread_in_%_of_r²SCAN's_distance": 0.7, "against_ZBL": "all stop the atoms farther apart"}}, {"energy_eV": 1000, "distance_Å": {"r²SCAN": 0.3837, "LDA": 0.3829, "PBE0": 0.3837, "ωB97M-V": 0.3839, "Hartree–Fock": 0.3851, "MP2": 0.3841, "CCSD(T)": 0.3842, "ZBL": 0.3796, "Kr–C": 0.377, "Molière": 0.3875}, "formulas'_errors_in_%_of_r²SCAN's_distance": {"ZBL": -1.1, "Kr–C": -1.7, "Molière": 1.0}, "of_the_methods_but_Hartree–Fock": {"spread_in_%_of_r²SCAN's_distance": 0.3, "against_ZBL": "all stop the atoms farther apart"}}, {"energy_eV": 3000, "distance_Å": {"r²SCAN": 0.2379, "LDA": 0.2376, "PBE0": 0.2378, "ωB97M-V": 0.2379, "Hartree–Fock": 0.2382, "MP2": 0.238, "CCSD(T)": 0.238, "ZBL": 0.2378, "Kr–C": 0.2343, "Molière": 0.2318}, "formulas'_errors_in_%_of_r²SCAN's_distance": {"ZBL": 0.0, "Kr–C": -1.5, "Molière": -2.5}, "of_the_methods_but_Hartree–Fock": {"spread_in_%_of_r²SCAN's_distance": 0.2, "against_ZBL": "they disagree on the sign"}}]}, "momentum_transfer_cross_section": {"about": "The classical scattering integral of 1 − cos θ over the impact area, at that energy in the centre-of-mass frame, by our own quadrature. A calculated curve counts only where it's positive, so the pair's attraction is left out. The nuclear stopping is the energy that the moving atom loses to one at rest, integrated over the impact area, and so is that area times half its loss in a head-on collision. It's for the elements' mean masses, and leaves out electronic stopping.", "values": [{"energy_eV": 100, "area_Å²": {"r²SCAN": 2.92, "LDA": 2.89, "PBE0": 2.93, "ωB97M-V": 2.94, "Hartree–Fock": 2.99, "MP2": 2.94, "CCSD(T)": 2.95, "ZBL": 2.6, "Kr–C": 2.55, "Molière": 3.01}, "formulas'_errors_in_%_of_r²SCAN's_area": {"ZBL": -10.8, "Kr–C": -12.7, "Molière": 3.2}, "nuclear_stopping": {"Be on Cs": {"energy_in_the_laboratory_eV": 107, "eV_Å²": {"r²SCAN": 37.1, "ZBL": 33.1}}, "Cs on Be": {"energy_in_the_laboratory_eV": 1575, "eV_Å²": {"r²SCAN": 547.0, "ZBL": 488.0}}}}, {"energy_eV": 300, "area_Å²": {"r²SCAN": 1.49, "LDA": 1.48, "PBE0": 1.49, "ωB97M-V": 1.5, "Hartree–Fock": 1.52, "MP2": 1.5, "CCSD(T)": 1.5, "ZBL": 1.38, "Kr–C": 1.36, "Molière": 1.6}, "formulas'_errors_in_%_of_r²SCAN's_area": {"ZBL": -7.7, "Kr–C": -9.2, "Molière": 7.1}, "nuclear_stopping": {"Be on Cs": {"energy_in_the_laboratory_eV": 320, "eV_Å²": {"r²SCAN": 56.9, "ZBL": 52.5}}, "Cs on Be": {"energy_in_the_laboratory_eV": 4724, "eV_Å²": {"r²SCAN": 839.0, "ZBL": 774.0}}}}, {"energy_eV": 1000, "area_Å²": {"r²SCAN": 0.645, "LDA": 0.641, "PBE0": 0.645, "ωB97M-V": 0.646, "Hartree–Fock": 0.651, "MP2": 0.647, "CCSD(T)": 0.647, "ZBL": 0.613, "Kr–C": 0.606, "Molière": 0.671}, "formulas'_errors_in_%_of_r²SCAN's_area": {"ZBL": -4.9, "Kr–C": -6.1, "Molière": 4.0}, "nuclear_stopping": {"Be on Cs": {"energy_in_the_laboratory_eV": 1068, "eV_Å²": {"r²SCAN": 82.0, "ZBL": 77.9}}, "Cs on Be": {"energy_in_the_laboratory_eV": 15747, "eV_Å²": {"r²SCAN": 1210.0, "ZBL": 1150.0}}}}, {"energy_eV": 3000, "area_Å²": {"r²SCAN": 0.261, "LDA": 0.26, "PBE0": 0.261, "ωB97M-V": 0.261, "Hartree–Fock": 0.262, "MP2": 0.262, "CCSD(T)": 0.262, "ZBL": 0.259, "Kr–C": 0.254, "Molière": 0.259}, "formulas'_errors_in_%_of_r²SCAN's_area": {"ZBL": -0.8, "Kr–C": -2.8, "Molière": -1.0}, "nuclear_stopping": {"Be on Cs": {"energy_in_the_laboratory_eV": 3203, "eV_Å²": {"r²SCAN": 99.5, "ZBL": 98.7}}, "Cs on Be": {"energy_in_the_laboratory_eV": 47242, "eV_Å²": {"r²SCAN": 1470.0, "ZBL": 1460.0}}}}]}, "electronic_states": {"about": "In r²SCAN. The screening is the energy as a share of the bare nuclei's repulsion. The spin is the excess of electrons with one spin over those with the other, or 2S. Where S² is well over S(S + 1), the determinant mixes several spin states, and its spin needn't be the true ground state's. Other methods' spins are given where their lowest configuration's differs. A dipole is positive if the second atom's end is. The next configuration's energy is over the lowest's, and is given only where one that was run lies within 1 eV. It has to differ in its numbers of σ, π, δ or φ electrons, or of doubly filled orbitals.", "values": [{"distance_Å": 0.125, "screening": 0.395, "electrons": "25 σ, 26 π, 8 δ", "spin": 3, "S²": 3.75, "highest_filled_level_eV": -2.5, "dipole_D": 2.19, "starts_tried": 17}, {"distance_Å": 0.15, "screening": 0.346, "electrons": "25 σ, 26 π, 8 δ", "spin": 3, "S²": 3.75, "highest_filled_level_eV": -2.46, "dipole_D": 2.46, "starts_tried": 18}, {"distance_Å": 0.2, "screening": 0.271, "electrons": "25 σ, 26 π, 8 δ", "spin": 3, "S²": 3.75, "highest_filled_level_eV": -2.44, "dipole_D": 2.4, "spin_in_other_methods": {"LDA": 1}, "next_configuration_eV": 0.49, "starts_tried": 15}, {"distance_Å": 0.25, "screening": 0.213, "electrons": "25 σ, 26 π, 8 δ", "spin": 3, "S²": 3.75, "highest_filled_level_eV": -2.45, "dipole_D": 2.4, "spin_in_other_methods": {"LDA": 1}, "next_configuration_eV": 0.06, "starts_tried": 15}, {"distance_Å": 0.3, "screening": 0.169, "electrons": "25 σ, 26 π, 8 δ", "spin": 3, "S²": 3.75, "highest_filled_level_eV": -2.51, "dipole_D": 2.63, "next_configuration_eV": 0.6, "starts_tried": 15}, {"distance_Å": 0.35, "screening": 0.137, "electrons": "25 σ, 26 π, 8 δ", "spin": 3, "S²": 3.75, "highest_filled_level_eV": -2.65, "dipole_D": 2.7, "starts_tried": 18}, {"distance_Å": 0.4, "screening": 0.114, "electrons": "25 σ, 26 π, 8 δ", "spin": 3, "S²": 3.75, "highest_filled_level_eV": -2.45, "dipole_D": 2.56, "starts_tried": 19}, {"distance_Å": 0.45, "screening": 0.0965, "electrons": "25 σ, 26 π, 8 δ", "spin": 3, "S²": 3.75, "highest_filled_level_eV": -1.45, "dipole_D": 3.06, "spin_in_other_methods": {"ωB97M-V": 1, "Hartree–Fock": 1, "MP2": 1, "CCSD(T)": 1}, "next_configuration_eV": 0.68, "starts_tried": 17}, {"distance_Å": 0.5, "screening": 0.0818, "electrons": "25 σ, 26 π, 8 δ", "spin": 3, "S²": 3.75, "highest_filled_level_eV": -1.68, "dipole_D": 2.21, "spin_in_other_methods": {"PBE0": 1, "ωB97M-V": 1, "Hartree–Fock": 1, "MP2": 1, "CCSD(T)": 1}, "next_configuration_eV": 0.23, "starts_tried": 17}, {"distance_Å": 0.6, "screening": 0.0586, "electrons": "25 σ, 26 π, 8 δ", "spin": 3, "S²": 3.76, "highest_filled_level_eV": -2.72, "dipole_D": 1.01, "next_configuration_eV": 0.83, "starts_tried": 15}, {"distance_Å": 0.7, "screening": 0.0426, "electrons": "25 σ, 26 π, 8 δ", "spin": 3, "S²": 3.76, "highest_filled_level_eV": -2.71, "dipole_D": -0.57, "next_configuration_eV": 0.96, "starts_tried": 15}, {"distance_Å": 0.8, "screening": 0.0319, "electrons": "25 σ, 26 π, 8 δ", "spin": 3, "S²": 3.76, "highest_filled_level_eV": -3.15, "dipole_D": 0.55, "starts_tried": 15}, {"distance_Å": 0.9, "screening": 0.0246, "electrons": "25 σ, 26 π, 8 δ", "spin": 3, "S²": 3.76, "highest_filled_level_eV": -3.46, "dipole_D": 1.39, "starts_tried": 14}, {"distance_Å": 1.0, "screening": 0.0191, "electrons": "25 σ, 26 π, 8 δ", "spin": 3, "S²": 3.76, "highest_filled_level_eV": -3.39, "dipole_D": 1.95, "starts_tried": 13}, {"distance_Å": 1.1, "screening": 0.0148, "electrons": "25 σ, 26 π, 8 δ", "spin": 3, "S²": 3.76, "highest_filled_level_eV": -3.32, "dipole_D": 2.54, "starts_tried": 13}, {"distance_Å": 1.2, "screening": 0.0114, "electrons": "25 σ, 26 π, 8 δ", "spin": 3, "S²": 3.76, "highest_filled_level_eV": -3.27, "dipole_D": 3.18, "starts_tried": 13}, {"distance_Å": 1.3, "screening": 0.00861, "electrons": "25 σ, 26 π, 8 δ", "spin": 3, "S²": 3.76, "highest_filled_level_eV": -3.23, "dipole_D": 3.82, "starts_tried": 13}, {"distance_Å": 1.4, "screening": 0.0065, "electrons": "25 σ, 26 π, 8 δ", "spin": 3, "S²": 3.76, "highest_filled_level_eV": -3.2, "dipole_D": 4.41, "starts_tried": 13}, {"distance_Å": 1.5, "screening": 0.00492, "electrons": "25 σ, 26 π, 8 δ", "spin": 3, "S²": 3.76, "highest_filled_level_eV": -3.17, "dipole_D": 4.93, "starts_tried": 13}, {"distance_Å": 1.6, "screening": 0.00377, "electrons": "25 σ, 26 π, 8 δ", "spin": 3, "S²": 3.76, "highest_filled_level_eV": -3.12, "dipole_D": 5.35, "next_configuration_eV": 0.98, "starts_tried": 15}, {"distance_Å": 1.8, "screening": 0.00234, "electrons": "25 σ, 26 π, 8 δ", "spin": 3, "S²": 3.75, "highest_filled_level_eV": -2.99, "dipole_D": 5.95, "next_configuration_eV": 0.74, "starts_tried": 14}, {"distance_Å": 2.0, "screening": 0.00162, "electrons": "25 σ, 26 π, 8 δ", "spin": 3, "S²": 3.75, "highest_filled_level_eV": -2.83, "dipole_D": 6.29, "spin_in_other_methods": {"LDA": 1, "ωB97M-V": 1, "CCSD(T)": 1}, "next_configuration_eV": 0.31, "starts_tried": 17}, {"distance_Å": 2.2, "screening": 0.00114, "electrons": "26 σ, 25 π, 8 δ", "spin": 1, "S²": 0.78, "highest_filled_level_eV": -2.58, "dipole_D": 7.25, "spin_in_other_methods": {"Hartree–Fock": 3}, "next_configuration_eV": 0.19, "starts_tried": 17}, {"distance_Å": 2.4, "screening": 0.000654, "electrons": "26 σ, 25 π, 8 δ", "spin": 1, "S²": 0.77, "highest_filled_level_eV": -2.29, "dipole_D": 7.36, "next_configuration_eV": 0.63, "starts_tried": 14}, {"distance_Å": 2.6, "screening": 0.000306, "electrons": "26 σ, 25 π, 8 δ", "spin": 1, "S²": 0.77, "highest_filled_level_eV": -2.08, "dipole_D": 7.7, "next_configuration_eV": 0.49, "starts_tried": 14}, {"distance_Å": 2.8, "screening": 8.22e-05, "electrons": "26 σ, 25 π, 8 δ", "spin": 1, "S²": 0.77, "highest_filled_level_eV": -1.93, "dipole_D": 8.22, "next_configuration_eV": 0.24, "starts_tried": 15}, {"distance_Å": 3.0, "screening": -3.56e-05, "electrons": "26 σ, 25 π, 8 δ", "spin": 1, "S²": 0.76, "highest_filled_level_eV": -1.8, "dipole_D": 8.84, "next_configuration_eV": 0.03, "starts_tried": 15}, {"distance_Å": 3.25, "screening": -0.000241, "electrons": "27 σ, 24 π, 8 δ", "spin": 1, "S²": 0.77, "highest_filled_level_eV": -2.26, "dipole_D": 4.0, "next_configuration_eV": 0.17, "starts_tried": 15}]}, "convergence_with_the_basis": [{"distance_Å": 0.25, "r²SCAN_eV": {"double_zeta": 2702.0, "triple_zeta": 2694.0, "quadruple_zeta": 2692.9}, "triple_over_quadruple_in_%": 0.0}, {"distance_Å": 0.6, "r²SCAN_eV": {"double_zeta": 312.5, "triple_zeta": 309.7, "quadruple_zeta": 309.3}, "triple_over_quadruple_in_%": 0.1}, {"distance_Å": 1.2, "r²SCAN_eV": {"double_zeta": 30.26, "triple_zeta": 29.97, "quadruple_zeta": 29.9}, "triple_over_quadruple_in_%": 0.2}, {"distance_Å": 2.0, "r²SCAN_eV": {"double_zeta": 2.62, "triple_zeta": 2.566, "quadruple_zeta": 2.555}, "triple_over_quadruple_in_%": 0.4}], "against_VASP": {"about": "How close VASP's PAW files can come. These are other runs than those above: r²SCAN without spin and with Fermi smearing of 0.3 eV, for the pair and its atoms, so that both codes treat spin and occupations alike. The values are free energies. VASP had its PBE-made files, a cubic box of 11 Å and the stated cutoff. Its error is against PySCF with all electrons, and includes those of its frozen cores, its overlapping spheres, its cutoff and its box, and that of PySCF's basis. The box's reached 3.5% in tests with Cs, at 3 eV. VASP's error is given as a percentage only where the all-electron repulsion is over 3 eV. A null is a run that didn't converge or finish, as VASP's may not where its spheres overlap far.", "values": [{"distance_Å": 0.7, "all_electrons_eV": 193.4, "VASP_eV": {"Be and Cs_sv at 400 eV": 159.8, "Be_sv and Cs_sv at 400 eV": 216.5, "Be_sv_GW and Cs_sv_GW at 900 eV": 187.6}, "error_in_%": {"Be and Cs_sv at 400 eV": -17.4, "Be_sv and Cs_sv at 400 eV": 11.9, "Be_sv_GW and Cs_sv_GW at 900 eV": -3.0}}, {"distance_Å": 0.8, "all_electrons_eV": 127.1, "VASP_eV": {"Be and Cs_sv at 400 eV": 118.5, "Be_sv and Cs_sv at 400 eV": 150.4, "Be_sv_GW and Cs_sv_GW at 900 eV": 134.9}, "error_in_%": {"Be and Cs_sv at 400 eV": -6.8, "Be_sv and Cs_sv at 400 eV": 18.3, "Be_sv_GW and Cs_sv_GW at 900 eV": 6.1}}, {"distance_Å": 0.9, "all_electrons_eV": 87.42, "VASP_eV": {"Be and Cs_sv at 400 eV": 87.02, "Be_sv and Cs_sv at 400 eV": 103.8, "Be_sv_GW and Cs_sv_GW at 900 eV": 99.51}, "error_in_%": {"Be and Cs_sv at 400 eV": -0.5, "Be_sv and Cs_sv at 400 eV": 18.7, "Be_sv_GW and Cs_sv_GW at 900 eV": 13.8}}, {"distance_Å": 1.0, "all_electrons_eV": 61.55, "VASP_eV": {"Be and Cs_sv at 400 eV": 63.02, "Be_sv and Cs_sv at 400 eV": 71.07, "Be_sv_GW and Cs_sv_GW at 900 eV": 72.75}, "error_in_%": {"Be and Cs_sv at 400 eV": 2.4, "Be_sv and Cs_sv at 400 eV": 15.5, "Be_sv_GW and Cs_sv_GW at 900 eV": 18.2}}, {"distance_Å": 1.1, "all_electrons_eV": 43.59, "VASP_eV": {"Be and Cs_sv at 400 eV": 45.07, "Be_sv and Cs_sv at 400 eV": 48.42, "Be_sv_GW and Cs_sv_GW at 900 eV": 50.81}, "error_in_%": {"Be and Cs_sv at 400 eV": 3.4, "Be_sv and Cs_sv at 400 eV": 11.1, "Be_sv_GW and Cs_sv_GW at 900 eV": 16.6}}, {"distance_Å": 1.2, "all_electrons_eV": 30.84, "VASP_eV": {"Be and Cs_sv at 400 eV": 32.01, "Be_sv and Cs_sv at 400 eV": 33.09, "Be_sv_GW and Cs_sv_GW at 900 eV": 33.68}, "error_in_%": {"Be and Cs_sv at 400 eV": 3.8, "Be_sv and Cs_sv at 400 eV": 7.3, "Be_sv_GW and Cs_sv_GW at 900 eV": 9.2}}, {"distance_Å": 1.3, "all_electrons_eV": 21.84, "VASP_eV": {"Be and Cs_sv at 400 eV": 22.72, "Be_sv and Cs_sv at 400 eV": 22.89, "Be_sv_GW and Cs_sv_GW at 900 eV": 22.34}, "error_in_%": {"Be and Cs_sv at 400 eV": 4.0, "Be_sv and Cs_sv at 400 eV": 4.8, "Be_sv_GW and Cs_sv_GW at 900 eV": 2.3}}, {"distance_Å": 1.4, "all_electrons_eV": 15.58, "VASP_eV": {"Be and Cs_sv at 400 eV": 16.23, "Be_sv and Cs_sv at 400 eV": 16.15, "Be_sv_GW and Cs_sv_GW at 900 eV": 15.73}, "error_in_%": {"Be and Cs_sv at 400 eV": 4.1, "Be_sv and Cs_sv at 400 eV": 3.6, "Be_sv_GW and Cs_sv_GW at 900 eV": 0.9}}, {"distance_Å": 1.5, "all_electrons_eV": 11.27, "VASP_eV": {"Be and Cs_sv at 400 eV": 11.75, "Be_sv and Cs_sv at 400 eV": 11.66, "Be_sv_GW and Cs_sv_GW at 900 eV": 11.66}, "error_in_%": {"Be and Cs_sv at 400 eV": 4.2, "Be_sv and Cs_sv at 400 eV": 3.4, "Be_sv_GW and Cs_sv_GW at 900 eV": 3.4}}, {"distance_Å": 1.6, "all_electrons_eV": 8.309, "VASP_eV": {"Be and Cs_sv at 400 eV": 8.672, "Be_sv and Cs_sv at 400 eV": 8.627, "Be_sv_GW and Cs_sv_GW at 900 eV": 8.752}, "error_in_%": {"Be and Cs_sv at 400 eV": 4.4, "Be_sv and Cs_sv at 400 eV": 3.8, "Be_sv_GW and Cs_sv_GW at 900 eV": 5.3}}, {"distance_Å": 1.8, "all_electrons_eV": 4.796, "VASP_eV": {"Be and Cs_sv at 400 eV": 5.023, "Be_sv and Cs_sv at 400 eV": 5.01, "Be_sv_GW and Cs_sv_GW at 900 eV": 5.0}, "error_in_%": {"Be and Cs_sv at 400 eV": 4.7, "Be_sv and Cs_sv at 400 eV": 4.5, "Be_sv_GW and Cs_sv_GW at 900 eV": 4.3}}]}, "run_times": ["a free atom's levels in PySCF, in r²SCAN and then Hartree–Fock, to choose its frozen core, 2 runs (1 atoms): 2 to 6 s each on 16 vCPUs (AMD EPYC).", "all-electron runs of a free atom in PySCF: a search of its configurations in r²SCAN, and then LDA, PBE0, ωB97M-V, Hartree–Fock, MP2 and CCSD(T), 2 runs (1 atoms): 8 to 73 s each on 16 vCPUs (AMD EPYC).", "all-electron runs of the pair at each distance in PySCF: a search of its configurations in r²SCAN, and then LDA, PBE0, ωB97M-V, Hartree–Fock, MP2 and CCSD(T) (2 atoms): 2,954 s on 32 vCPUs (AMD EPYC).", "a search of the pair's configurations, in all-electron Hartree–Fock in PySCF (2 atoms): 1,218 s on 16 vCPUs (AMD EPYC).", "all-electron r²SCAN single points without spin in PySCF, of the pair and its atoms (2 atoms): 67 s on 16 vCPUs (Intel Xeon)."]}